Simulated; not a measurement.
{"property": "core-level binding energies and their shifts (XPS)", "surface": "amorphous Al₂O₃ with 7.2 OH per nm²", "species": "iPrOH (isopropanol), adsorbed whole. Its O is bonded to 1 Al of the surface.", "structure_from": "r²SCAN+rVV10 in our DFT code relaxed it, after a search with a learned potential. It's the lowest structure found in which the adsorbate stays whole, and its reactions, which may lead lower, weren't searched for. In that functional it lies at -1.24 eV from the clean slab and the free adsorbate.", "series": ["Core levels after adsorption of water and the alcohols, ROH, on amorphous Al₂O₃ with 7.2 OH per nm², changing the group R", "Core levels after adsorption of iPrOH on hydroxylated amorphous oxides, changing the oxide"], "slab": "The slab was cut from a glass that the learned potential PET-MAD-S 1.6 quenched from the melt, and that r²SCAN+rVV10 relaxed to zero stress. Its lower part is held, and carries three split water molecules. That potential placed the water, and annealed the slab, and r²SCAN+rVV10 then chose among several forms. Here its cell has 36 Al, 62 O, 22 H and 3 C in all, on 1.11 nm², which makes 0.90 of the added species per nm². This is one patch of 1.1 nm² of one glass, whose sites differ from each other and from other patches'. The clean face is metastable, as a rearranged form of a slab of 111 atoms lies about 1.0 eV lower in r²SCAN+rVV10.", "definition": "A binding energy is the energy that takes one electron out of that atom's core shell, with the other electrons relaxed and the nuclei held, as in the main line of an X-ray photoelectron spectrum (XPS). It counts from the clean face's vacuum level, with the substrate's own lines held where they are on the clean face, as spectra are aligned in practice. A measured spectrum counts from the sample's Fermi level, and so lies several eV lower, so it's the distances between the lines here, the substrate's included, that compare with one. A shift is this line less the other, so that a positive one is a higher binding energy. Its initial-state part is the change in the depth of the shell's Kohn–Sham level without a hole, and its final-state part is the rest, which is negative where the hole is better screened. Satellites, multiplets and vibrations are left out.", "method": "Plane-wave PAW DFT in VASP 6.6.1, in r²SCAN, HSE06 and PBEsol, all on that one structure, with a cutoff of 450 eV, real-space projectors, Gaussian smearing of 0.05 eV, the Γ point, and the Coulomb kernel cut off across the vacuum. The PAW files are Al_GW, O, H and C. Each energy is the difference of two self-consistent total energies, with and without the hole (ΔSCF). The hole is spherical and has no spin, and the rest of the core is frozen. The runs have no spin. The electron leaves the slab. Our own classical correction turns the thin slab, with a hole in every cell, into a thick solid with one hole. It treats the hole as a charge in a layered dielectric (after Komsa and Pasquarello, Phys. Rev. Lett. 110, 095505, 2013), whose permittivity is the slab's own answer to a field in r²SCAN. With a hole the bands' fillings are held, with few or no empty bands, so VASP's warnings of too few bands and of their order are expected. The energy is minimised until a step gains under 3 meV, or for at most 16 steps (twice, if those still gain over 30), in PBEsol from the ground state's orbitals, and then in each other functional from the last one's. That aims at the state which grows out of the ground state, though where the hole pulls an empty level down, electrons can drift into it. Charges are Bader's, from critic2, and count the hole's own. They're only a rough guide to a shift, since a hole makes its atom's basin swell, and the border between two atoms of one element moves easily. So a species' gain of Bader electrons overstates what the hole draws from the slab, most of all where its atom is bonded to the surface. A bond here is a distance within about 0.4 Å of the sum of two covalent radii.", "scale": "The calculation gives only differences, so each functional is made to match one measured line of each element, which no shift depends on: O 1s at 539.9 eV in H2O gas (as given by Ozaki et al., 2016); C 1s at 290.84 eV in CH4 gas (as given by Wang and Chong, 2025); Al 2p3/2 at 72.7 eV from the Fermi level in aluminium (as given by Preobrajenski et al., 2021), with HSE06 made to match r²SCAN on AlCl3 gas instead. ", "known_errors": "Our lab check was on OH, water and small molecules on oxides, half of them on TiO₂. r²SCAN missed 14 measured shifts between two lines of one element in one sample by 0.30 eV on average, or 11% of their mean size (HSE06 by 0.31 eV and PBEsol by 0.29 eV), and by 1.1 at most, and had the right sign in 14 of the 14 of 0.2 eV or more. It missed 4 distances between lines of unlike elements by 0.34 eV on average, or 0.16% (HSE06 by 0.26 eV and PBEsol by 0.53 eV), and by 0.5 at most. That met our own marks. The scale of Al is set in a metallic crystal, and carries over to other materials less well. On such scales r²SCAN's binding energies of gases were off from measurements by -0.1 to +0.1 eV for Sn, -1.2 to -0.3 eV for Ti, -1.1 to -0.3 eV for Cr, +0.3 to +0.4 eV for Fe and +0.2 to +0.9 eV for Co (at most 0.3%), and no other element was tested. A distance between such a line and another element's has that error too, and shifts between like compounds should be surer. On the molecules by which we chose the PAW files, r²SCAN's shifts differed on average from those of all-electron PySCF, whose whole core relaxes, by 0.03 eV for O (2%; 8 molecules; 0.05 eV in the final-state part alone), 0.05 eV for C (1%; 10 molecules; 0.03 eV in the final-state part alone) and 0.15 eV for Al (6%; 6 molecules; 0.09 eV in the final-state part alone). In tests on a few insulators and semiconductors, a line moved by 0.03 eV on average and 0.16 at most with the holes twice as far apart, at the same coverage (21 holes, in PBEsol); by 0.03 eV on average and 0.10 at most with a thicker slab (9 holes, in PBEsol); by 0.01 eV on average and 0.08 at most with a finer k-mesh (15 holes, in PBEsol); by 0.03 eV on average and 0.13 at most with a cutoff of 600 eV and exact projectors (9 holes, in r²SCAN). Between our thin slabs of one compound, the distance of the substrate's own lines from each other varies by up to about 0.4 eV (0.7 in SrTiO₃). No shift of a surface species from a free molecule was checked against measurements, and such a one also has the error of the face's vacuum level. The lines are for this coverage, and include the field of the species in the other cells. In three PBEsol tests outside metals, a quarter of the coverage moved a line by 0.14 to 0.37 eV, or 14 to 27% of the species' change to the vacuum level. A line also depends on its structure: bonds 0.02 Å shorter moved one molecule's Hf 4f by 0.22 eV.", "substrate": {"about": "Its own lines are of a hole on one atom near the clean slab's middle, which is only 5 Å under its outermost atoms, moved by their initial-state shifts to the mean of that element's atoms there.", "binding_energy_eV": {"Al 2p3/2": {"r²SCAN": 79.2, "HSE06": 79.16, "PBEsol": 78.93}, "O 1s": {"r²SCAN": 536.03, "HSE06": 535.99, "PBEsol": 536.04}}, "standard_deviation_of_those_atoms'_levels_in_r²SCAN_eV": {"Al": 0.38, "O": 0.44}, "electronic_permittivity_in_the_slab's_middle_in_r²SCAN": 2.8, "change_of_the_vacuum_level_from_the_clean_face's_in_r²SCAN_eV": -0.75}, "lines": [{"line": "O 1s", "atom": "O1", "which_is": "O in iPrOH, bonded to H and C, and to Al of the surface", "atoms_like_it_with_itself": 1, "bond_lengths_ang": {"H": [0.97], "C": [1.47], "surface Al": [1.97]}, "height_over_the_clean_face's_outermost_heavy_atom_ang": -0.1, "binding_energy_eV": {"r²SCAN": 539.45, "HSE06": 539.47, "PBEsol": 539.42}, "shifts": [{"from": "the substrate's own line", "eV": {"r²SCAN": 3.42, "HSE06": 3.48, "PBEsol": 3.38}, "initial-state_part_in_r²SCAN_eV": 2.61, "final-state_part_in_r²SCAN_eV": 0.81}, {"from": "free iPrOH's O bonded to H and C", "eV": {"r²SCAN": 0.96, "HSE06": 0.98, "PBEsol": 0.86}, "initial-state_part_in_r²SCAN_eV": 2.17, "final-state_part_in_r²SCAN_eV": -1.21}], "in_r²SCAN": {"bader_charge_without_and_with_the_hole_e": [-1.25, null], "species'_gain_of_bader_electrons_with_the_hole": 0.11, "correction_for_the_hole's_images_already_included_eV": 3.02}}, {"line": "C 1s", "atom": "C2", "which_is": "C in iPrOH, bonded to H, O and 2 C", "atoms_like_it_with_itself": 1, "bond_lengths_ang": {"H": [1.09], "O": [1.47], "C": [1.51, 1.51]}, "height_over_the_clean_face's_outermost_heavy_atom_ang": 0.5, "binding_energy_eV": {"r²SCAN": 292.55, "HSE06": 292.65, "PBEsol": 292.5}, "shifts": [{"from": "free iPrOH's C bonded to H, O and 2 C", "eV": {"r²SCAN": 0.3, "HSE06": 0.35, "PBEsol": 0.19}, "initial-state_part_in_r²SCAN_eV": 1.27, "final-state_part_in_r²SCAN_eV": -0.97}], "in_r²SCAN": {"bader_charge_without_and_with_the_hole_e": [0.44, -0.61], "species'_gain_of_bader_electrons_with_the_hole": 0.1, "correction_for_the_hole's_images_already_included_eV": 3.09}}, {"line": "C 1s", "atom": "C3", "which_is": "C in iPrOH, bonded to 3 H and C", "atoms_like_it_with_itself": 2, "bond_lengths_ang": {"H": [1.09, 1.09, 1.09], "C": [1.51]}, "height_over_the_clean_face's_outermost_heavy_atom_ang": 0.9, "binding_energy_eV": {"r²SCAN": 290.7, "HSE06": 290.74, "PBEsol": 290.63}, "shifts": [{"from": "free iPrOH's C bonded to 3 H and C", "eV": {"r²SCAN": 0.14, "HSE06": 0.17, "PBEsol": 0.04}, "initial-state_part_in_r²SCAN_eV": 1.03, "final-state_part_in_r²SCAN_eV": -0.89}], "in_r²SCAN": {"bader_charge_without_and_with_the_hole_e": [-0.01, -1.12], "species'_gain_of_bader_electrons_with_the_hole": 0.07, "range_of_the_like_atoms'_initial-state_shifts_from_this_one_eV": [0.0, 0.27], "correction_for_the_hole's_images_already_included_eV": 3.12}}, {"line": "Al 2p3/2", "atom": "Al4", "which_is": "surface Al bonded to 5 O, and to O of the species", "atoms_like_it_with_itself": 1, "bond_lengths_ang": {"O": [1.84, 1.88, 1.89, 1.95, 2.06], "species O": [1.97]}, "height_over_the_clean_face's_outermost_heavy_atom_ang": -2.0, "binding_energy_eV": {"r²SCAN": 79.9, "HSE06": 79.87, "PBEsol": 79.6}, "shifts": [{"from": "the substrate's own line", "eV": {"r²SCAN": 0.7, "HSE06": 0.71, "PBEsol": 0.67}, "initial-state_part_in_r²SCAN_eV": 0.56, "final-state_part_in_r²SCAN_eV": 0.14}], "in_r²SCAN": {"bader_charge_without_and_with_the_hole_e": [2.52, 2.98], "correction_for_the_hole's_images_already_included_eV": 2.75}}], "agreement_of_the_functionals": {"shifts_whose_sign_they_agree_on": 4, "shifts_whose_sign_they_disagree_on": 0, "other_shifts_within_0.1_eV_of_zero_in_one_or_more": 1, "their_mean_span": "0.11 eV, or 10% of the shifts' mean size"}, "clean_face's_top_atoms'_binding_energies_in_r²SCAN_eV": ["O bonded to H and 2 Al, 1.3 Å deep: 537.32", "O bonded to H and 2 Al, 2.4 Å deep: 537.54", "Al bonded to 5 O, 1.4 Å deep: 79.40", "Al bonded to 5 O, 3.2 Å deep: 79.84", "O bonded to H and Al, 0.0 Å deep: 536.31", "O bonded to H and Al, 0.5 Å deep: 537.19", "O bonded to H and 3 Al, 2.9 Å deep: 537.35", "Al bonded to 6 O, 2.8 Å deep: 79.67", "O bonded to 3 Al, 2.8 Å deep: 535.97", "O bonded to 3 Al, 2.8 Å deep: 536.76", "Al bonded to 4 O, 3.0 Å deep: 79.31", "O bonded to 2 Al, 2.5 Å deep: 535.84"], "structure": {"about": "In Å, with z along the outward normal. The atoms with lines are numbered, and the rest of the species and the slab's nearest atoms follow.", "cell_ang": [[10.363, 0.0, 0.0], [-0.074, 10.699, 0.0], [0.0, 0.0, 24.0]], "atoms": ["O1 0.00 0.00 0.00", "C2 -0.76 -1.10 0.61", "C3 -2.13 -0.57 0.95", "Al4 0.52 0.08 -1.90", "C 0.01 -1.64 1.78", "H -2.06 0.22 1.71", "H -2.63 -0.17 0.06", "H -2.76 -1.38 1.35", "H -0.85 -1.85 -0.18", "H 1.00 -2.00 1.48", "H 0.13 -0.88 2.55", "H -0.53 -2.47 2.24", "H 0.82 0.15 0.49", "O 1.58 -1.42 -1.83", "O -1.05 -0.84 -2.33", "O 1.86 1.26 -1.26", "O -0.59 1.61 -2.37", "O 1.52 0.39 -3.67", "H 0.10 -3.90 0.01", "H 1.58 2.12 -0.89", "O 3.00 -3.05 0.13", "O 0.57 -4.02 -0.81", "Al -1.93 0.60 -2.90", "H -3.79 2.28 0.01", "Al 2.53 -1.18 -3.40", "O -3.57 1.01 -2.34", "Al 2.88 1.47 -2.78", "H 3.77 -2.49 0.22", "Al -1.05 -2.20 -3.46", "Al 2.12 -3.05 -1.36", "Al -0.01 2.94 -3.33", "O 0.59 -2.42 -4.03", "O -1.99 -3.63 -2.72", "O 3.83 -0.06 -2.69", "O 5.92 -1.81 -2.41", "O 1.74 3.10 -3.25", "O -4.08 3.02 -0.52"]}, "run_times": ["the ground state of a slab in VASP, in PBEsol and then r²SCAN and then HSE06, with its answer to a field (123 atoms): 798 s on 16 vCPUs (Intel Xeon).", "a core hole of a slab in VASP, in PBEsol and then r²SCAN and then HSE06, 4 runs (123 atoms): 372 to 670 s each on 16 vCPUs (AMD EPYC)."]}